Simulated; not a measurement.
{"formula": "BaZrO3", "space_group": "Pm-3m", "property": "core-level shift in X-ray photoemission", "of": {"line": "O 1s", "reference": "IrO₂, in space group 136"}, "method": {"name": "r²SCAN without spin–orbit coupling, with a core electron taken out of one atom in a supercell of 40 atoms, and the valence electrons relaxed (ΔSCF). Our own script subtracts the reference crystal's result", "program": "VASP 6.6.1, with our DFT code and pydefect 0.10.1 for a charged supercell's images", "known_error": "In our tests on 16 lines of oxides with a gap, 11 shifts were 0.4 to 1.5 eV above the measured ones, by 1.1 on average, and the others, which were Ti's and those of the narrow-gap Bi₂O₂Se, were up to 0.8 below them."}, "notes": ["The hole leaves the supercell charged. The screening part includes a correction of +0.54 eV for its periodic images, with the electrons' permittivity of 4.5 that our DFT code gives in r²SCAN.", "Counted from the valence band's top, as the known error's measurements of such crystals are too, a shift tells as much of that top as of the atom's charge. Counted from the Fermi level, as most spectra are, the line would lie higher by up to that top's real distance from the conduction band. The top is r²SCAN's, whose error differs between kinds of state, so a small shift between two crystals with unlike tops may be the functional's.", "A positive shift is a higher binding energy than the reference's. The initial-state part is from the level's depth in the ground state, and the screening part is positive where the hole is screened less well than in the reference. Satellites, vibrations and surfaces are left out.", "The level's depth is from the crystal's own cell, and the screening part from two runs of the supercell with the same settings, with the hole and without. There the hole's atom is a species of its own, and the others may have softer PAW files.", "The reference was calculated at its measured structure.", "The remaining notes are on the crystal's structure and ground state.", "The gap in r²SCAN is typically 20 to 30% too narrow, by our tests."], "structure": {"cell": {"a": 4.205}, "sites": [["Ba", "1a", 0, 0, 0], ["Zr", "1b", 0.5, 0.5, 0.5], ["O", "3c", 0, 0.5, 0.5]], "relaxed_in": "r²SCAN", "starting_structure": "a measured one from the Crystallography Open Database"}, "values": {"binding_energy_from_the_valence_band_top_eV": 527.58, "binding_energy_shift_eV": -2.42, "initial_state_part_eV": -3.86, "screening_part_eV": 1.44, "counted_from": "the valence band's top", "reference_counted_from": "the Fermi level"}, "ground_state": {"method": "r²SCAN", "program": "our DFT code", "energy_above_hull_meV_per_atom": 0, "magnetic_order": "none"}, "run_times": {"this_property": ["Our DFT code, r²SCAN DFPT permittivity and Born charges with their ground state (5 atoms, 128 k-points, 128-point k-mesh for the density and further k-points of its own for the field's response): 9 s on 4 vCPUs (Intel Xeon).", "pydefect, image-charge correction: 2 s on 4 vCPUs (AMD EPYC).", "Its runs, timed or not, include those on its reference."]}}